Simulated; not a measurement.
{"formula": "GeSi3", "space_group": "P-4m2", "property": "electric field gradients and quadrupole couplings", "method": {"name": "r²SCAN", "program": "dft", "known_error": "In our tests on 74 crystals, 83 quadrupole couplings of various elements lay typically 10% from the measured ones, and within 25% four times in five, though small ones can be far off."}, "notes": ["The gradients are for atoms at rest. Vzz is the tensor's principal value of largest size. A coupling is the size of eQVzz/h, for the isotope's tabulated quadrupole moment Q (Stone, IAEA, INDC(NDS)-0833, 2021). A site's number counts its element's sites in the structure's order."], "caution": "Some of these results are doubtful; see the notes after them.", "values": {"sites": {"Ge": {"Vzz_1e21_V_per_m2": -0.026, "asymmetry": 0.0, "Vzz_axis": "along c", "isotope": "73Ge", "quadrupole_coupling_size_MHz": 0.123, "highest_NQR_line_MHz": 0.02}, "Si1": {"Vzz_1e21_V_per_m2": 0.058, "asymmetry": 0.0}, "Si2": {"Vzz_1e21_V_per_m2": -0.66, "asymmetry": 0.96}}}, "structure": {"cell": {"a": 3.885, "c": 5.493}, "sites": [["Ge", "1a", 0, 0, 0], ["Si", "1c", 0.5, 0.5, 0.5], ["Si", "2g", 0, 0.5, 0.2549]], "relaxed_in": "r²SCAN", "starting_structure": "an ordered model of a disordered alloy, made by putting other elements into a structure from the Materials Project or the Crystallography Open Database and relaxing it with the learned potential PET-OMat"}, "ground_state": {"method": "r²SCAN", "program": "dft", "energy_above_hull_meV_per_atom": 8, "magnetic_order": "none"}, "notes_on_the_results": {"notes": ["By Löwdin's projections, Ge's p orbital along the axis of Vzz holds 0.95 electrons, and the two across it 0.94 each on average. These counts move charge from anions to cations, so they compare only between sites with like neighbours, and to about 0.03 electron. In our tests an imbalance of under 0.2 electron followed the gradient poorly.", "Where the asymmetry is near 1, Vzz's sign and axis say little.", "The remaining notes are on the crystal's structure and ground state.", "At its size, the gap in r²SCAN is typically 20 to 40% too narrow, by our tests, and can be under half the real one."]}, "run_times": {"this_property": ["r²SCAN single point with electric field gradients (4 atoms, 490 k-points): 4 s on 4 vCPUs (AMD EPYC).", "r²SCAN single point (4 atoms, 490 k-points): 4 s on 4 vCPUs (AMD EPYC).", "Together these used 32 vCPU-seconds."]}}